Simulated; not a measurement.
{"formula": "ZrAl2", "space_group": "P6_3/mmc", "property": "relaxed structure and ground state", "method": {"name": "PBEsol", "program": "VASP 6.6.1", "in_general": "The crystal is relaxed with density functional theory in VASP, a plane-wave PAW code, using PBEsol, a GGA functional, with spin. DFT starts from a learned potential's guess (PET-MAD or PET-OMat) where that lies near the starting structure, and from the starting structure too where the guess goes far. A few collinear magnetic orders are tried wherever a moment survives, and the relaxation keeps the starting symmetry unless such an order lowers it. All this is at 0 K, for perfectly ordered crystals, without zero-point energy, spin–orbit coupling, a Hubbard U or long-range dispersion forces. VASP gives the energies, forces and stresses, and our own optimiser moves the atoms and the cell, with the stress corrected for the finite cutoff."}, "structure": {"cell": {"a": 5.256, "c": 8.699}, "sites": [["Zr", "4f", "1/3", "2/3", 0.0647], ["Al", "2a", 0, 0, 0], ["Al", "6h", 0.8291, 0.6582, 0.25]], "relaxed_in": "PBEsol", "starting_structure": "a calculated one from the Materials Project", "before_relaxation": {"space_group": "P6_3/mmc", "cell": {"a": 5.276, "c": 8.739}, "sites": [["Zr", "4f", "1/3", "2/3", 0.0651], ["Al", "2a", 0, 0, 0], ["Al", "6h", 0.8293, 0.6586, 0.25]]}}, "values": {"volume_Å3_per_atom": 17.34, "density_g_per_cm3": 4.63, "formation_energy_eV_per_atom": -0.549, "band_gap_eV": 0.0, "magnetic_order": "none"}, "notes_on_the_results": {"notes": ["Relaxed ZrAl₂: space group P6_3/mmc, 12 atoms in the primitive cell, 17.34 Å³ per atom, 4.63 g/cm³", "Neighbours: Zr has 12 Al (6 at 3.08, 3 at 3.09 and 3 at 3.11 Å) and 4 Zr (1 at 3.22 and 3 at 3.24 Å). Al1 has 6 Al at 2.67 Å and 6 Zr at 3.09 Å [icosahedron]. Al2 has 6 Al (2 at 2.56, 2 at 2.67 and 2 at 2.69 Å) and 6 Zr (4 at 3.08 and 2 at 3.11 Å) [icosahedron].", "Formation energy: −0.549 eV per atom, from hcp Zr (space group P6_3/mmc) and fcc Al (space group Fm-3m).", "Magnetism: no moments. No lower state came from starting with parallel spins.", "Band gap (PBEsol): none, so it is a metal. The density of states at the Fermi level, averaged over about 0.1 eV, is 0.34 per eV per atom."]}, "run_times": {"this_calculation": ["VASP, PBEsol single point, 4 runs (12 atoms): from 23 s (144 k-points, light settings) to 40 s (144 k-points, spin-polarised, light settings) on 16 vCPUs, summing to 2.4 min.", "The learned potential PET-OMat, finite-difference Hessian to precondition DFT's relaxation, 2 runs (12 atoms): 8 to 10 s each on 4 vCPUs (AMD EPYC).", "VASP, PBEsol relaxation, 2 runs (12 atoms, 3 steps): 97 s (320 k-points) and 98 s (144 k-points) on 16 vCPUs (AMD EPYC).", "VASP, PBEsol single point with band energies (12 atoms, 320 k-points, bands at 64 k-points): 70 s on 16 vCPUs (AMD EPYC).", "Together these used 1.8 vCPU-hours."]}}